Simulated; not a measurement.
{"formula": "YPtCuSn2", "space_group": "I-4m2", "property": "orbital make-up of the electronic states", "method": {"name": "r²SCAN, with Löwdin's projections of the states", "program": "our DFT code", "known_error": "In our tests on 61 crystals, our DFT code and VASP agreed within 0.05 eV on a centre and 1 point on a share nine times in ten, but another choice of orbitals often changes a share by 10 to 60% of itself, and typically moves a centre by 0.1 eV, or by 0.3 for an early metal's d and 0.7 for a metal's p."}, "notes": ["Our DFT code projects the states on free atoms' orbitals, made orthogonal by Löwdin's method, and our own script averages over energy, so counts and shares are approximate.", "A shell's centre is the mean energy of the middle 80% of its filled states, over all its element's atoms, and its marks are the means around their 10% and 90% points. Its count includes its share of the bonds, so a formally empty shell has one too.", "Energies are from the Fermi level, and states are counted down to −12 eV, or −17 for Y 4d, Sn 5s and Sn 5p. A shell may have gaps between its marks, so its centre is a mean and needn't be a level. Weight in a distant band can pull a mark far out, and the centre too.", "Densities of states are of both spins, and are converged to about 5%, except beside narrow peaks and in dips. Those at the Fermi level are averaged over about 0.1 eV, so beside a steep edge they take in its tail.", "The rest of the states lies in shells that aren't named, such as most elements' outer s, or in no orbital, as between the atoms. Most metals' empty p shells aren't projected on, so their neighbours' counts and shares take in part of that weight.", "The d shell of Y is wide enough to take in part of the neighbours' states, so its weight in the filled states and at the Fermi level can be too high.", "These states are calculated without spin–orbit coupling, which would split Pt 5d and Sn 5p.", "The remaining notes are on the crystal's structure and ground state.", "r²SCAN puts grey tin, the reference for Sn, about 0.1 eV per atom too far below white tin, the metal (against the real difference in Mehl et al., arXiv:2010.07168). So a metal's formation energy can be about 0.1 eV too high for each Sn atom, as our fit to measured intermetallics also finds, with a wide scatter. That changes its energy above the hull only where elemental Sn is a competing phase."], "values": {"filled_shells": {"Y 4d": {"electrons_per_atom": 2.1, "centre_eV": -2.15, "lower_mark_eV": -7.0, "upper_mark_eV": -0.3}, "Pt 5d": {"electrons_per_atom": 9.1, "centre_eV": -3.54, "lower_mark_eV": -5.1, "upper_mark_eV": -1.6}, "Cu 3d": {"electrons_per_atom": 9.8, "centre_eV": -3.18, "lower_mark_eV": -4.0, "upper_mark_eV": -2.3}, "Sn 5s": {"electrons_per_atom": 1.4, "centre_eV": -8.26, "lower_mark_eV": -10.1, "upper_mark_eV": -2.8}, "Sn 5p": {"electrons_per_atom": 3.0, "centre_eV": -3.45, "lower_mark_eV": -6.4, "upper_mark_eV": -0.8}}, "states_at_the_fermi_level_per_eV_per_atom": 0.35, "mean_states_per_eV_per_atom_in_ranges_from_the_fermi_level": {"−1.5 to 0 eV": 0.54, "−0.3 to 0 eV": 0.39, "0 to 0.3 eV": 0.35, "0 to 1.5 eV": 0.26}, "shares_at_the_fermi_level_percent": {"Y 4d": 35, "Sn 5p": 31, "Pt 5d": 13, "Cu 3d": 6, "Sn 5s": 5, "the rest": 10}, "states_at_the_fermi_level_per_eV_per_atom_of_its_element": {"Y 4d": 0.62, "Pt 5d": 0.23, "Cu 3d": 0.11, "Sn 5s": 0.045, "Sn 5p": 0.27}}, "structure": {"cell": {"a": 4.386, "c": 11.081}, "sites": [["Y", "2a", 0, 0, 0], ["Pt", "2c", 0, 0.5, 0.25], ["Cu", "2d", 0, 0.5, 0.75], ["Sn", "4e", 0, 0, 0.3759]], "relaxed_in": "r²SCAN", "starting_structure": "a guess, made by putting other elements into a known structure and scaling its cell"}, "ground_state": {"method": "r²SCAN", "program": "our DFT code", "energy_above_hull_meV_per_atom": 176, "magnetic_order": "none"}, "notes_on_the_results": {"notes": ["Within 1.5 eV of the Fermi level the density of states, per eV and atom and averaged over about 0.1 eV, is highest (0.63) at the lower end of that range. Within 1.5 eV of the Fermi level it is lowest (0.17) at +0.95 eV."]}, "run_times": {"this_property": ["Our DFT code, r²SCAN single point with density of states (5 atoms, 9×9×9 k-mesh, 16×16×16 k-mesh for the density of states): 58 s on 4 vCPUs (AMD EPYC)."]}}